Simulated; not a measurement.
{"formula": "HfIr3B4", "space_group": "P6_3/m", "property": "Mössbauer parameters", "of": {"nucleus": "193Ir"}, "method": {"name": "r²SCAN", "program": "dft", "known_error": "These runs use's own PAW data, which differ from the ground state's."}, "notes": ["Spin–orbit coupling is left out, which can move the gradients at and beside Hf and Ir. In our tests it moved some heavy elements' by next to nothing, and Bi's in Bi₂Se₃ by over half."], "values": {"sites": {"Ir": {"isomer_shift_mm_per_s": 0.13, "quadrupole_splitting_mm_per_s": 1.72, "Vzz_1e21_V_per_m2": 10.8, "asymmetry": 0.48, "Vzz_axis": "along c"}}}, "structure": {"cell": {"a": 7.577, "c": 3.509}, "sites": [["Hf", "2c", "1/3", "2/3", 0.25], ["Ir", "6h", 0.3325, 0.0762, 0.25], ["B", "2b", 0, 0, 0], ["B", "6h", 0.4483, 0.3976, 0.25]], "relaxed_in": "r²SCAN", "starting_structure": "a calculated one from the Materials Project"}, "ground_state": {"method": "r²SCAN", "program": "dft", "energy_above_hull_meV_per_atom": 20, "magnetic_order": "none"}, "notes_on_the_results": {"notes": ["The parameters are for atoms at rest. Velocities are for the γ ray of 73 keV. The splitting has the sign of eQVzz, for the ground level's tabulated quadrupole moment Q of +751 mb (Stone, IAEA, INDC(NDS)-0833, 2021).", "By Löwdin's projections in the DFT code, Ir's d orbitals hold 7.79 electrons, and dxy + dx²−y² − (dxz + dyz)/2 − dz² is −0.06, with z along the axis of Vzz. These counts move charge from anions to cations, so they compare only between sites with like neighbours, and to about 0.03 electron. A positive imbalance makes Vzz more positive, but uneven p orbitals, which aren't counted, often outweigh it.", "The isomer shift is against Ir metal, from the density at the nucleus by a straight line that is fitted to the measured shifts of 7 sites. So few sites make the known error itself unsure, and five of them are complex ions, which we calculated in salts of our own choice."]}, "run_times": {"this_property": ["r²SCAN single point with electric field gradients (16 atoms, 1,350 k-points): 57 s on 4 vCPUs (Intel Xeon).", "r²SCAN single point with electric field gradients on a coarser k-mesh as a check (16 atoms, 686 k-points): 21 s on 4 vCPUs (Intel Xeon).", "r²SCAN single point (16 atoms, 686 k-points): 10 s on 16 vCPUs (AMD EPYC).", "Together these used 7.9 vCPU-minutes."]}}